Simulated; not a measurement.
{"formula": "SrTiN2", "space_group": "P4/nmm", "property": "point defect", "of": {"defect": "interstitial Ti"}, "method": {"name": "r²SCAN supercell at one k-point, searched from several starting structures in PBEsol, relaxed in VASP, given its energies by single points in our DFT code, corrected for its size, and set against HSE06's band edges", "program": "VASP 6.6.1 for the supercells' structures, with our DFT code for their energies, our DFT code for the band edges and the permittivity, and pydefect 0.10.1 for the correction", "known_error": "This sort of defect wasn't checked systematically, but donors' levels deeper than 0.1 eV were 0.4 eV from measured ones on average, and anion vacancies' 0.6 eV; formation energies were 0.5 eV off for Schottky and Frenkel pairs, nearly all in halides, and a like calculation of neutral oxygen vacancies was 0.8 eV off. All those tests but the oxygen vacancies' had VASP's energies for the supercells, and not our DFT code's. The cells weren't relaxed again in our DFT code, which would usually change the energies only slightly."}, "notes": ["Charges from +4 to +2 were calculated, in a supercell of 64 atoms whose images lie 10.9 Å apart. There, at one mean-value k-point, away from Γ, VASP relaxed ten defect structures with PBEsol, and then, with r²SCAN, the best at each charge that the defect held. A relaxation stops, often at its first step in the second functional, once it is predicted to gain under 4 meV more in the first or 8 meV in the second, and that gain is counted. One that runs out of steps may have up to 50 meV left. The size correction (after Kumagai and Oba) uses a static permittivity of 19 to 28 by axis.", "The remaining notes are on the crystal's structure and ground state.", "The gap in r²SCAN is typically 20 to 30% too narrow, by our tests."], "caution": "Some of these results are doubtful; see the notes after them.", "structure": {"origin_choice": 2, "cell": {"a": 3.879, "c": 7.706}, "sites": [["Sr", "2c", 0.25, 0.25, 0.3382], ["Ti", "2c", 0.25, 0.25, 0.9133], ["N", "2a", 0.75, 0.25, 0], ["N", "2c", 0.25, 0.25, 0.6765]], "relaxed_in": "r²SCAN", "starting_structure": "a calculated one from the Materials Project"}, "values": {"host_band_gap_eV": 1.96, "stable_charges": [4, 3, 2, 1, 0], "further_charges_may_be_stable": true, "transition_levels": [{"charges": "+4/+3", "above_valence_band_eV": 1.85, "below_conduction_band_eV": 0.11, "kind": "shallow donor"}, {"charges": "+3/+2", "above_valence_band_eV": 1.89, "below_conduction_band_eV": 0.06, "kind": "shallow donor"}, {"charges": "+2/+1", "above_valence_band_eV": 1.93, "below_conduction_band_eV": 0.03, "kind": "shallow donor"}, {"charges": "+1/0", "above_valence_band_eV": 1.95, "below_conduction_band_eV": 0.01, "kind": "shallow donor"}], "formation_energy_with_fermi_level_at_valence_band_top_eV": {"+4": -3.38, "+3": -1.54, "+2": 0.35, "+1": 2.28, "0": 4.23}, "formation_energy_with_fermi_level_in_mid_gap_eV": 0.53, "growth_for_these_energies": {"favours_the_defect": "most", "chemical_potentials_from_elements_at_0_K_eV": {"Ti": -1.33}, "in_equilibrium_with": ["elemental Sr", "solid TiN from the Materials Project"]}, "opposite_growth": {"chemical_potentials_from_elements_at_0_K_eV": {"Ti": -3.71}, "in_equilibrium_with": ["N₂ gas at 1000 K and 1 bar", "solid Sr₅Ti₂N₆ (structure by analogy)"], "adds_to_formation_energy_eV": 2.38}}, "ground_state": {"method": "r²SCAN", "program": "our DFT code", "energy_above_hull_meV_per_atom": 0, "magnetic_order": "none"}, "notes_on_the_results": {"notes": ["Aligned by the mean electrostatic potential, HSE06's valence-band top lies 0.46 eV below r²SCAN's, and its conduction-band bottom 0.32 eV above r²SCAN's, whose gap is 1.17 eV with the supercell's settings. Unless it is said below, a deep level stays put while those edges move, so its depth changes by that edge's shift.", "The formation energies and levels are from single points in our DFT code with r²SCAN, at the same k-point, on the structures that VASP relaxed: the perfect cell's and the defect's at charges of +4, +3 and +2. The elements' energies are our DFT code's too, as the chemical potentials are. The structures, the spins, the orbitals that decide which states count and the band masses are VASP's. So are r²SCAN's own gap and band edges above.", "The level (+4/+3) is shallow: no deeper state of its electron was found by a search that began in PBEsol, and a hydrogen-like model with a calculated band mass of 0.32 free-electron masses binds it by roughly 0.11 eV. The level (+3/+2) is shallow: no deeper state of its electron was found by a search that began in PBEsol, and a hydrogen-like model with a calculated band mass of 0.32 free-electron masses binds it by roughly 0.064 eV. The level (+2/+1) is shallow: no supercell had that charge, and a hydrogen-like model with a calculated band mass of 0.32 free-electron masses binds it by roughly 0.029 eV. The level (+1/0) is shallow: no supercell had that charge, and a hydrogen-like model with a calculated band mass of 0.32 free-electron masses binds it by under 0.01 eV.", "At a charge of +4, it has 4 N at 1.96 Å.", "From its element at 0 K, whatever else that would form, it costs 1.33 eV less.", "Where Ti has a partly filled d or f shell, its levels are less sure, since r²SCAN misplaces such a shell. No run was made at a charge of +1 and 0, so a deeper state there isn't ruled out. No run was made at a negative charge, since the search stops where PBEsol shows no level of the defect's own for more electrons, so such a state isn't ruled out.", "N₂ is taken as no richer than at 1000 K and 1 bar, and all else is at 0 K. With the Fermi level less than 0.85 eV above the valence-band top its energy is below zero, so it would form until it had pushed the Fermi level back.", "The size correction reaches 2.0 eV, so the energy at a charge of +4 is less sure. Each charge's spin was chosen at a k-point that splits degenerate levels, and in PBEsol unless another came close there, so a higher one may be the true one. Only its likeliest places were calculated, so a lower one may have been missed. Only the nearest neighbours are listed, so longer bonds may be left out."]}, "run_times": {"this_property": ["Our DFT code, r²SCAN single point, 5 runs: from 4 s (8 atoms, 72 k-points) to 39 s (65 atoms, 1 k-point, spin-polarised, charged cell) on 4 vCPUs, summing to 1.9 min.", "Our DFT code, HSE06 single point with band energies (8 atoms, 128 k-points, bands at 4 k-points): 36 s on 16 vCPUs (Intel Xeon).", "Our DFT code, r²SCAN single point with band energies (8 atoms, 216 k-points, bands at 4 k-points): 6 s on 4 vCPUs (Intel Xeon 6975P-C).", "Our DFT code, r²SCAN DFPT Γ-point phonons, permittivity and Born charges with their ground state (8 atoms, 192 k-points, further k-points of its own for the field's response): 53 s on 4 vCPUs (Intel Xeon 6975P-C).", "pydefect, finite-size charge corrections, 14 runs: 2 to 3 s each on 4 vCPUs (AMD EPYC), summing to 30 s.", "Its runs, timed or not, include those on the perfect crystal, and any on an element, but not those behind its hull of competing phases."]}}